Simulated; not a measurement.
{"material": "amorphous SiO₂/largely crystalline HfO₂ with an oxide layer of 50% Ga and 50% Po", "family": "dipole layers between amorphous silica and largely crystalline hafnia", "design": {"dopant": "Ga", "codopant": "Po", "share": 50}, "added_cations_1e14_per_cm2": {"Ga": 3.63, "Po": 3.63}, "method": "Learned potentials made this structure. NEP89 quenched the two films, and PET-MAD relaxed them, and then, with every mass set to 25 u, melted the middle of the stack at 5000 K, held it at 3200 K for 4.5 ps, cooled it to 1400 K in 9 ps and then to 100 K, and relaxed it. r²SCAN at 500 eV (PAW, Γ point, dipole correction) then relaxed it for up to 12 steps, towards 0.12 eV/Å. Atoms tagged 0 stayed where the potentials put them, and those tagged 2 moved as one body. The undoped stacks' and crystalline oxides' values were calculated beforehand in the DFT code, with the same PAW files. A threshold shift is the vacuum step of a blank, which is the same stack with a layer of HfO₂, less this stack's.", "check_against_measurements": "This method missed its check: for six elements, differences between mean shifts were 0.32 V off, where 0.25 was allowed and predicting no change gives 0.44. That supports a large change's direction, and not its size. The other quantities are unchecked. No measured shift was compared for Ga. No measured shift was compared for Po.", "limits": "There is no silicon channel, gate metal or fixed charge, and the layer was put at the interface by hand. The potentials have no explicit long-range electrostatics. PET-MAD's energies favour large dipoles more than r²SCAN's do, so it probably exaggerates differences between layers. The slab's free faces can set its gap. The melt's height is fixed by an assumed volume for each oxide, which the added thickness mostly repeats.", "note": "This is one small glass. Its step scatters from glass to glass by 0.6 to 1.2 V, depending on the layer, so only the mean of many is a prediction. A state's shares are as the DFT code divides it among the atoms, and another division would give other shares.", "zero_of_the_shifts": "The blank only adds HfO₂ to HfO₂, which should shift nothing, yet its vacuum step lies 0.26 ± 0.05 V from that of the stack with no layer, for an unknown cause. So the zero of these shifts is unsure by about that much, and those from the blank were mostly more negative than the measured ones.", "threshold_shift_of_all_cells_V": {"mean": -0.516, "standard_error": 0.066, "cells": 127, "mean_from_the_stack_with_no_layer": -0.252}, "r2SCAN": {"vacuum_step_hafnia_less_silica_eV": -1.287, "slab_gap_eV": 3.252, "highest_filled_state_shares": {"O": 0.95, "Si": 0.0, "Hf": 0.03, "Ga": 0.02, "Po": 0.0}, "lowest_empty_state_shares": {"O": 0.48, "Si": 0.04, "Hf": 0.01, "Ga": 0.0, "Po": 0.46}, "threshold_shift_V": -0.609, "largest_force_left_eV_per_angstrom": 0.137, "dopants": {"Ga": {"effective_coordination_number": 4.16, "oxygen_bond_angstrom": 1.873, "share_of_its_oxygens_on_Si": 0.2, "share_of_its_oxygens_on_Hf": 0.6}, "Po": {"effective_coordination_number": 3.8, "oxygen_bond_angstrom": 2.095, "share_of_its_oxygens_on_Si": 0.36, "share_of_its_oxygens_on_Hf": 0.57}}, "Si_O_Si_bridges": 43, "oxygens_on_one_Si": 10, "O_O_bonds": 0}, "structure_from_the_learned_potentials": {"cell_angstrom": [10.5, 10.5, 29.0], "elements": "O O O O Si Si O Si Si Si Si O O Si O O O O Si O O O Si O O O Si Si O Si Si Si Si O O O O Si O O O Si O Si O O O O Si O O O O O O Si Si O Si O O O O O Si O O O O Si O O Hf O O O O O O O O O O O O O O Hf O Hf O Hf O O Hf O O O O O Hf Hf O Hf O O O O O Hf O Hf Hf Hf O Hf O Hf O Hf O O O O O O Hf Hf Hf O Hf O O O Hf Hf Hf O O O O Hf Hf O O O Ga O O O Ga Po Po O O Ga O Po O Po O Ga O O O O", "tags": "1110011010111111010010010010010001010111011110111000001101001110101001011121111211222112221122121211212122222221122212121212111222121121211211121111111111111111111111", "positions_angstrom": [[2.211, 1.891, 12.289], [1.51, 4.986, 11.114], [5.998, 7.502, 11.438], [1.158, 9.436, 7.238], [10.282, 9.322, 8.044], [9.273, 6.903, 10.488], [6.576, 9.568, 10.147], [3.871, 9.848, 6.552], [3.377, 2.935, 12.757], [7.702, 5.45, 6.504], [3.408, 0.44, 9.311], [2.532, 0.369, 14.77], [0.131, 6.606, 9.676], [9.897, 5.378, 16.403], [2.63, 4.294, 13.387], [0.162, 3.809, 12.841], [6.388, 6.367, 6.304], [0.909, 10.238, 11.853], [8.786, 3.986, 8.897], [4.925, 8.612, 6.382], [10.35, 4.2, 9.151], [4.45, 1.598, 8.874], [5.206, 7.167, 7.065], [8.814, 5.664, 11.47], [5.641, 7.363, 8.63], [8.546, 9.056, 5.464], [4.763, 4.714, 10.851], [4.771, 2.083, 7.36], [7.656, 3.997, 5.769], [0.993, 5.204, 9.626], [1.164, 9.407, 5.626], [3.706, 4.853, 7.96], [9.131, 0.048, 5.867], [4.761, 4.731, 9.212], [3.899, 6.18, 7.025], [8.156, 3.461, 10.28], [9.299, 10.493, 7.497], [9.58, 3.344, 13.907], [6.299, 4.74, 11.423], [5.63, 0.268, 15.145], [9.624, 7.906, 7.584], [10.124, 9.649, 11.099], [9.586, 4.328, 15.199], [7.814, 4.309, 11.613], [3.53, 10.385, 10.872], [0.422, 7.996, 5.218], [1.919, 1.095, 9.669], [7.998, 7.444, 9.709], [6.436, 7.921, 9.967], [3.931, 3.467, 7.129], [6.352, 2.299, 7.228], [4.395, 0.877, 6.317], [0.125, 0.099, 5.161], [2.744, 9.601, 5.367], [8.818, 0.064, 11.156], [2.108, 0.671, 11.267], [9.46, 7.758, 5.948], [9.74, 8.092, 11.583], [7.792, 2.586, 6.575], [8.871, 6.288, 5.728], [8.176, 3.57, 13.038], [6.556, 1.007, 12.174], [7.997, 9.637, 15.746], [8.246, 1.367, 5.585], [7.231, 10.228, 11.483], [8.867, 2.793, 7.786], [6.404, 4.05, 18.458], [2.251, 5.004, 8.659], [7.91, 5.144, 8.109], [1.296, 4.932, 12.697], [3.472, 9.816, 8.14], [0.06, 9.39, 9.59], [1.736, 2.302, 18.632], [1.531, 8.562, 16.116], [1.402, 9.503, 23.837], [8.142, 7.742, 18.069], [0.77, 6.32, 13.387], [2.849, 7.592, 18.289], [5.543, 6.212, 19.512], [6.644, 6.005, 23.839], [4.879, 3.513, 16.069], [2.051, 2.372, 16.354], [1.716, 7.753, 22.02], [9.459, 9.508, 23.787], [9.456, 6.012, 23.794], [8.247, 1.111, 18.177], [3.114, 5.936, 20.241], [5.496, 0.755, 23.408], [4.246, 4.262, 21.827], [8.088, 6.008, 22.317], [5.398, 9.363, 19.215], [4.205, 7.742, 19.759], [4.246, 0.755, 21.822], [6.972, 4.257, 22.024], [7.105, 5.967, 18.208], [6.971, 0.756, 22.023], [5.563, 1.082, 17.643], [4.202, 6.015, 23.785], [8.266, 5.946, 20.122], [3.124, 0.802, 18.066], [5.5, 4.257, 23.411], [4.388, 0.662, 19.637], [6.97, 7.757, 22.026], [4.657, 4.225, 19.697], [1.719, 0.755, 22.02], [9.498, 0.757, 21.833], [9.458, 2.506, 23.788], [6.645, 9.507, 23.839], [1.717, 4.259, 22.014], [2.834, 9.504, 22.304], [4.203, 9.508, 23.777], [9.498, 0.872, 19.702], [1.981, 9.482, 17.895], [0.254, 0.755, 23.414], [9.498, 4.259, 21.834], [5.496, 7.756, 23.412], [0.248, 2.517, 20.1], [0.254, 4.256, 23.415], [5.506, 5.709, 13.897], [0.252, 7.754, 23.418], [3.02, 9.512, 20.147], [1.4, 6.002, 23.838], [8.671, 9.528, 20.227], [1.401, 2.509, 23.831], [4.219, 2.295, 13.93], [3.066, 2.466, 20.153], [3.974, 1.71, 15.811], [2.837, 6.006, 22.306], [8.086, 9.507, 22.316], [4.204, 2.507, 23.776], [9.736, 4.266, 19.704], [6.645, 2.506, 23.835], [9.266, 6.804, 15.789], [5.54, 2.291, 19.959], [8.088, 2.506, 22.314], [9.401, 7.709, 19.652], [2.835, 2.508, 22.301], [3.952, 9.42, 16.585], [8.282, 2.686, 20.164], [9.499, 7.754, 21.833], [0.321, 6.093, 19.745], [1.858, 5.741, 18.452], [9.843, 8.88, 16.379], [4.246, 7.755, 21.824], [9.94, 1.844, 14.388], [8.941, 4.98, 17.692], [0.954, 1.234, 15.325], [0.18, 8.479, 18.293], [0.176, 0.14, 16.548], [4.16, 3.307, 11.402], [2.909, 9.049, 14.973], [9.367, 7.144, 13.678], [4.445, 5.44, 15.56], [7.429, 9.331, 12.93], [3.771, 7.899, 13.915], [4.75, 6.977, 12.687], [3.919, 5.93, 11.449], [6.01, 9.637, 17.012], [3.313, 4.296, 18.246], [7.433, 0.521, 14.168], [5.918, 6.349, 16.655], [6.956, 2.287, 18.711], [0.817, 0.449, 18.939], [0.713, 4.004, 18.317], [0.912, 5.825, 16.657], [10.115, 8.846, 14.283]]}, "structure_after_r2SCAN": {"cell_angstrom": [10.5, 10.5, 29.0], "elements": "O O O O Si Si O Si Si Si Si O O Si O O O O Si O O O Si O O O Si Si O Si Si Si Si O O O O Si O O O Si O Si O O O O Si O O O O O O Si Si O Si O O O O O Si O O O O Si O O Hf O O O O O O O O O O O O O O Hf O Hf O Hf O O Hf O O O O O Hf Hf O Hf O O O O O Hf O Hf Hf Hf O Hf O Hf O Hf O O O O O O Hf Hf Hf O Hf O O O Hf Hf Hf O O O O Hf Hf O O O Ga O O O Ga Po Po O O Ga O Po O Po O Ga O O O O", "tags": "1110011010111111010010010010010001010111011110111000001101001110101001011121111211222112221122121211212122222221122212121212111222121121211211121111111111111111111111", "positions_angstrom": [[2.169, 1.951, 12.249], [1.44, 5.035, 11.121], [6.0, 7.55, 11.425], [1.158, 9.436, 7.238], [10.282, 9.322, 8.044], [9.257, 6.94, 10.426], [6.519, 9.624, 10.121], [3.871, 9.848, 6.552], [3.322, 3.009, 12.733], [7.702, 5.45, 6.504], [3.396, 0.448, 9.304], [2.472, 0.483, 14.841], [0.118, 6.63, 9.626], [9.565, 5.515, 16.364], [2.557, 4.361, 13.371], [0.095, 3.818, 12.867], [6.388, 6.367, 6.304], [0.871, 10.285, 11.835], [8.786, 3.986, 8.897], [4.925, 8.612, 6.382], [10.344, 4.206, 9.164], [4.45, 1.598, 8.874], [5.206, 7.167, 7.065], [8.778, 5.691, 11.39], [5.641, 7.363, 8.63], [8.546, 9.056, 5.464], [4.722, 4.802, 10.833], [4.771, 2.083, 7.36], [7.656, 3.997, 5.769], [0.983, 5.23, 9.61], [1.164, 9.407, 5.626], [3.706, 4.853, 7.96], [9.131, 0.048, 5.867], [4.762, 4.757, 9.199], [3.899, 6.18, 7.025], [8.121, 3.463, 10.264], [9.299, 10.493, 7.497], [9.461, 3.405, 13.9], [6.259, 4.817, 11.39], [5.526, 0.499, 15.212], [9.624, 7.906, 7.584], [10.09, 9.665, 11.095], [9.404, 4.408, 15.178], [7.759, 4.352, 11.56], [3.498, 10.418, 10.877], [0.422, 7.996, 5.218], [1.906, 1.118, 9.639], [7.988, 7.526, 9.677], [6.42, 7.975, 9.949], [3.931, 3.467, 7.129], [6.352, 2.299, 7.228], [4.395, 0.877, 6.317], [0.125, 0.099, 5.161], [2.744, 9.601, 5.367], [8.772, 0.054, 11.174], [2.074, 0.713, 11.243], [9.46, 7.758, 5.948], [9.713, 8.097, 11.553], [7.792, 2.586, 6.575], [8.871, 6.288, 5.728], [8.089, 3.658, 13.007], [6.534, 1.145, 12.089], [7.892, 9.769, 15.677], [8.246, 1.367, 5.585], [7.157, 10.308, 11.463], [8.867, 2.793, 7.786], [6.009, 4.211, 18.413], [2.251, 5.004, 8.659], [7.91, 5.144, 8.109], [1.2, 4.964, 12.696], [3.472, 9.816, 8.14], [0.042, 9.404, 9.592], [1.341, 2.436, 18.537], [1.416, 8.719, 16.072], [1.001, 9.653, 23.766], [7.703, 7.887, 18.072], [0.623, 6.327, 13.389], [2.491, 7.725, 18.258], [5.171, 6.387, 19.438], [6.243, 6.154, 23.769], [4.568, 3.767, 16.015], [1.815, 2.564, 16.27], [1.315, 7.902, 21.95], [9.058, 9.658, 23.717], [9.055, 6.162, 23.724], [7.717, 1.148, 18.139], [2.755, 6.095, 20.179], [5.096, 0.905, 23.338], [3.845, 4.412, 21.756], [7.687, 6.158, 22.247], [5.071, 9.591, 19.234], [3.864, 7.927, 19.687], [3.845, 0.905, 21.751], [6.571, 4.407, 21.953], [6.728, 6.106, 18.141], [6.57, 0.906, 21.953], [5.146, 1.355, 17.63], [3.801, 6.165, 23.714], [7.891, 6.082, 20.054], [2.735, 0.903, 17.974], [5.099, 4.406, 23.341], [3.988, 0.858, 19.595], [6.569, 7.906, 21.956], [4.273, 4.421, 19.651], [1.318, 0.905, 21.949], [9.098, 0.906, 21.763], [9.057, 2.656, 23.718], [6.244, 9.656, 23.769], [1.316, 4.409, 21.944], [2.433, 9.654, 22.233], [3.802, 9.657, 23.706], [9.092, 1.011, 19.642], [1.621, 9.623, 17.907], [-0.147, 0.904, 23.344], [9.097, 4.409, 21.764], [5.095, 7.906, 23.342], [-0.159, 2.667, 19.997], [-0.147, 4.405, 23.345], [5.367, 5.8, 13.866], [-0.149, 7.903, 23.348], [2.629, 9.665, 20.057], [1.0, 6.151, 23.767], [8.297, 9.673, 20.153], [1.0, 2.658, 23.76], [4.166, 2.373, 13.901], [2.636, 2.574, 20.071], [3.801, 1.934, 15.823], [2.436, 6.156, 22.236], [7.685, 9.656, 22.245], [3.803, 2.657, 23.705], [9.358, 4.427, 19.635], [6.244, 2.656, 23.765], [8.898, 6.894, 15.683], [5.134, 2.478, 19.972], [7.688, 2.656, 22.244], [9.016, 7.856, 19.578], [2.434, 2.658, 22.231], [3.988, 9.369, 16.644], [7.889, 2.823, 20.056], [9.098, 7.903, 21.763], [-0.058, 6.232, 19.691], [1.501, 5.892, 18.421], [9.7, 8.967, 16.198], [3.845, 7.905, 21.753], [9.766, 1.896, 14.383], [8.567, 5.114, 17.616], [0.836, 1.316, 15.286], [-0.19, 8.598, 18.193], [0.014, 0.238, 16.499], [4.1, 3.411, 11.386], [2.922, 9.166, 15.064], [9.233, 7.147, 13.595], [4.179, 5.667, 15.44], [7.245, 9.431, 12.926], [3.682, 7.982, 13.917], [4.692, 7.089, 12.648], [3.879, 6.045, 11.383], [5.922, 9.937, 17.143], [2.942, 4.442, 18.205], [7.253, 0.626, 14.139], [5.591, 6.529, 16.579], [6.522, 2.456, 18.691], [0.403, 0.586, 18.908], [0.343, 4.163, 18.229], [0.542, 6.069, 16.633], [9.995, 8.842, 14.154]]}, "run_times": ["melt and quench of 2 cells with the learned potential PET-MAD, 64 runs (166 atoms): 2,006 to 6,921 s each on 4 vCPUs (AMD EPYC, Intel Xeon).", "r²SCAN relaxation, 128 runs (166 atoms): 451 to 1,874 s each on 16 vCPUs (AMD EPYC, Intel Xeon).", "HSE06 single point, 4 runs (166 atoms): 658 to 1,834 s each on 16 vCPUs (AMD EPYC, Intel Xeon)."]}